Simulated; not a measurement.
{"formula": "C15H17N5O", "space_group": "P-1", "property": "effective masses", "method": {"name": "r²SCAN+rVV10 without spin–orbit coupling or phonons, as the bare bands' conductivity masses, averaged over each edge's carriers at 300 K", "program": "The DFT code and BoltzTraP2 26.3.1"}, "notes": ["A carrier's mass is the harmonic mean over directions.", "The distance to the next band is the least at one k-point, among the states within 0.1 eV of the edge.", "A density-of-states mass gives the effective density of states at 300 K, and can lie under the conductivity mass where a band isn't parabolic.", "Values are capped at 50 mₑ. A heavier mass is only rough, and the interpolation's noise can make it far too light.", "Coordinates of k are in the reciprocal axes of the conventional cell.", "The remaining notes are on the crystal's structure and ground state.", "In a crystal of molecules, the gap in r²SCAN+rVV10 was typically 35 to 45% narrower than by G₀W₀ in our tests."], "caution": "Some of these results are doubtful; see the notes after them.", "values": {"electron_mass_mₑ": 5.7, "electron_masses_by_direction_mₑ": {"at 20° from [1−10]": 3.1, "at 18° from [110]": 5.3, "at 4° from the normal to the ab plane": "over 50"}, "electron_density_of_states_mass_mₑ": 6.5, "effective_density_of_conduction_states_at_300_K_per_cm3": 4.2e+20, "conduction_bottom_at": "near k = (0.42, 0.5, 0.61)", "distance_to_the_next_conduction_band_eV": 0.0, "hole_mass_mₑ": 11, "hole_masses_by_direction_mₑ": {"at 11° from the normal to the ac plane": 6.1, "at 6° from a": 13, "at 13° from the normal to the ab plane": 30}, "hole_density_of_states_mass_mₑ": 8.6, "effective_density_of_valence_states_at_300_K_per_cm3": 6.3e+20, "valence_top_at": "near k = (0.12, 0.4, −0.08)", "distance_to_the_next_valence_band_eV": 0.08}, "structure": {"cell": {"a": 5.577, "b": 11.2, "c": 10.91, "alpha": 86.4, "beta": 78.01, "gamma": 85.58}, "sites": [["C", "2i", 0.0299, 0.258, 0.4224], ["C", "2i", 0.0347, 0.6532, 0.2648], ["C", "2i", 0.0635, 0.8663, 0.1843], ["C", "2i", 0.1205, 0.8922, 0.8279], ["C", "2i", 0.1237, 0.0743, 0.1165], ["C", "2i", 0.1633, 0.744, 0.1919], ["C", "2i", 0.1812, 0.0995, 0.7598], ["C", "2i", 0.2118, 0.7686, 0.8354], ["C", "2i", 0.2129, 0.9567, 0.1218], ["C", "2i", 0.2296, 0.5688, 0.8999], ["C", "2i", 0.2704, 0.8825, 0.4796], ["C", "2i", 0.2711, 0.9815, 0.766], ["C", "2i", 0.3778, 0.6631, 0.4807], ["C", "2i", 0.4012, 0.7139, 0.1273], ["C", "2i", 0.4638, 0.5959, 0.8032], ["H", "2i", 0.0577, 0.3537, 0.3987], ["H", "2i", 0.0839, 0.3053, 0.0419], ["H", "2i", 0.1406, 0.4942, 0.8737], ["H", "2i", 0.1464, 0.9462, 0.537], ["H", "2i", 0.2459, 0.1411, 0.0694], ["H", "2i", 0.2626, 0.9031, 0.3812], ["H", "2i", 0.2667, 0.5501, 0.994], ["H", "2i", 0.3, 0.1675, 0.7121], ["H", "2i", 0.2987, 0.5786, 0.5161], ["H", "2i", 0.4028, 0.933, 0.0794], ["H", "2i", 0.3683, 0.4306, 0.1628], ["H", "2i", 0.4326, 0.663, 0.3786], ["H", "2i", 0.4609, 0.9584, 0.7227], ["H", "2i", 0.4576, 0.8892, 0.4925], ["H", "2i", 0.4372, 0.2277, 0.2814], ["H", "2i", 0.4706, 0.5522, 0.7155], ["H", "2i", 0.4579, 0.3268, 0.4823], ["O", "2i", 0.1962, 0.1782, 0.3941], ["N", "2i", 0.0685, 0.423, 0.6731], ["N", "2i", 0.0784, 0.6809, 0.8958], ["N", "2i", 0.1981, 0.7617, 0.5177], ["N", "2i", 0.4002, 0.3066, 0.9299], ["N", "2i", 0.4367, 0.7264, 0.7839]], "relaxed_in": "r²SCAN+rVV10", "starting_structure": "a measured one from the Crystallography Open Database"}, "ground_state": {"method": "r²SCAN+rVV10", "program": "dft", "energy_above_hull_meV_per_atom": 198, "magnetic_order": "none"}, "notes_on_the_results": {"notes": ["Electrons, whose edge lies at a point near k = (0.42, 0.5, 0.61): 3.08 mₑ at 20° from [1−10], 5.32 at 18° from [110] and 63 at 4° from the normal to the ab plane, with a harmonic mean of 5.67. Their density-of-states mass, with all bands and valleys, is 6.54 mₑ. At the edge's own wavevector, the next band lies 0.07 eV higher. Among the states within 0.1 eV of the edge, that vertical distance falls to zero.", "HSE06 puts the valence top at zone-boundary point k = (0, 0.5, 0), so the holes' masses may differ from these."], "on_the_method": {"known_error": "We have no test on crystals of molecules or on bands as narrow as its electrons' and holes', whose masses depend strongly on the functional, and whose real carriers often hop as small polarons."}}, "run_times": {"this_property": ["r²SCAN+rVV10 single point with band energies, 6 runs (76 atoms, 16 k-points): from 8 s (bands at 2 k-points) to 1.8 min (bands at 320 k-points) on 16 vCPUs, summing to 4.6 min.", "BoltzTraP2, band interpolation and Boltzmann transport (76 atoms, 4 bands, 434 irreducible k-points): 3 s on 4 vCPUs (AMD EPYC).", "Together these used 74 vCPU-minutes."]}}